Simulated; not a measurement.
{"formula": "Ba2CaWO6", "space_group": "I4/m", "property": "point defect", "of": {"defect": "Nb on W's site"}, "method": {"name": "HSE06 supercell at one k-point, with the atoms held where r²SCAN left them after a search in PBEsol, and corrected for its size", "program": "VASP 6.6.1, with our DFT code for the band gap and the permittivities, and pydefect 0.10.1 for the correction", "known_error": "Only two deep acceptors' levels were checked, which were 0.06 and 0.13 eV deeper than measured."}, "notes": ["Charges from +1 to −1 were calculated, in a supercell of 60 atoms whose images lie 10.3 Å apart. There, at one mean-value k-point, away from Γ, VASP relaxed eleven defect structures with PBEsol, and then, with r²SCAN, the best at each charge that the defect held. A relaxation stops, often at its first step in the second functional, once it is predicted to gain under 4 meV more in the first or 8 meV in the second, and that gain is counted. One that runs out of steps may have up to 50 meV left. The size correction (after Kumagai and Oba) uses a static permittivity of 24 to 27 by axis.", "Where Nb has a partly filled d or f shell, its levels are less sure, since its structures and spins come from semilocal functionals, and a hybrid too can misplace such a shell.", "This Nb has no valence electron left to give once the defect's charge is −1, so at +1 the further holes are on the host's atoms. Only the nearest neighbours are listed, so longer bonds may be left out.", "In such a compound of W, HSE06's gap may be too wide as well as too narrow, and the levels' depths err with it.", "The remaining notes are on the crystal's structure and ground state.", "In a wide-gap oxide of Ti, V, Nb, Ta, Mo or W, the gap in r²SCAN is typically 0 to 15% below the measured edge of absorption, by our tests."], "caution": "Some of these results are doubtful; see the notes after them.", "structure": {"cell": {"a": 5.928, "c": 8.44}, "sites": [["Ba", "4d", 0, 0.5, 0.25], ["Ca", "2a", 0, 0, 0], ["W", "2b", 0, 0, 0.5], ["O", "4e", 0, 0, 0.2716], ["O", "8h", 0.2442, 0.2998, 0]], "relaxed_in": "r²SCAN", "starting_structure": "a measured one from the Crystallography Open Database"}, "values": {"host_band_gap_eV": 4.33, "stable_charges": null, "transition_levels": [{"charges": "+1/-1", "above_valence_band_eV": null, "below_conduction_band_eV": null}]}, "ground_state": {"method": "r²SCAN", "program": "our DFT code", "energy_above_hull_meV_per_atom": 0, "magnetic_order": "none"}, "notes_on_the_results": {"notes": ["VASP then ran HSE06 on three of the defect's structures and on the perfect cell, with the atoms held. Those are the states that were stable in r²SCAN or might become so, with any other spin that lay lowest in PBEsol but that neither of the two could hold, and the hybrid hasn't tested any other charge. The valence-band top is the perfect cell's highest level, moved by r²SCAN's step from its k-point to the true top, and the gap of 4.3 eV is HSE06's by our DFT code. These values leave out spin–orbit coupling, which narrows the ground state's gap by 0.02 eV.", "The study in r²SCAN has these doubts. At a charge of +1, but for the move of the valence-band top to HSE06's, holes are bound hardly more deeply than in the perfect crystal, if at all, and may lie on the host. So that charge isn't counted. Whether a charge more positive than −1 is stable isn't known, since that turns on an energy that this method can't give. The hybrid ran only on its structures, so a level beside a charge of +1 isn't settled here either.", "As the Fermi level rises through the gap, the defect's charge seems to go from +1 to −1. (+1/−1) isn't settled, and came out 1.15 eV above the valence-band top and 3.18 eV below the conduction-band bottom. It takes more than one electron at once (negative U), and there the charge 0 lies 0.27 eV higher.", "Counting from the valence-band top, the study from r²SCAN's energies, in the same gap, has (+1/−1) at 1.04 eV. Not all of that study's levels are settled.", "At a charge of −1, it has 6 O at 2.00 Å, where W had 6 O at 1.93 Å. At a charge of +1, it has 6 O at 1.89 to 2.17 Å, where W had 6 O at 1.93 Å, and 2 O atoms have moved 0.7 to 0.9 Å off their sites, and two O have formed a bond of 1.51 Å."]}, "run_times": {"this_property": ["Our DFT code, HSE06 single point with band energies (10 atoms, 4×4×4 k-mesh, bands at 1 k-point): 28 s on 16 vCPUs (AMD EPYC).", "Our DFT code, r²SCAN single point with band energies (10 atoms, 5×5×5 k-mesh, bands at 4 k-points): 5 s on 4 vCPUs (AMD EPYC).", "Our DFT code, r²SCAN DFPT Γ-point phonons, permittivity and Born charges with their ground state (10 atoms, 4×4×4 k-mesh, further k-points of its own for the field's response): 15 s on 16 vCPUs (AMD EPYC).", "pydefect, finite-size charge corrections, 12 runs: 2 s each on 4 vCPUs (AMD EPYC), summing to 24 s.", "Its runs, timed or not, include those on the perfect crystal, and the semilocal search for the defect's structures."]}}